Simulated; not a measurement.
{"material": "amorphous SiO₂/largely crystalline HfO₂ with an oxide layer of 50% Al and 50% Zr", "family": "dipole layers between amorphous silica and largely crystalline hafnia", "design": {"dopant": "Al", "codopant": "Zr", "share": 50}, "added_cations_1e14_per_cm2": {"Al": 3.63, "Zr": 3.63}, "method": "Learned potentials made this structure. NEP89 quenched the two films, and PET-MAD relaxed them, and then, with every mass set to 25 u, melted the middle of the stack at 5000 K, held it at 3200 K for 4.5 ps, cooled it to 1400 K in 9 ps and then to 100 K, and relaxed it. r²SCAN at 500 eV (PAW, Γ point, dipole correction) then relaxed it for up to 12 steps, towards 0.12 eV/Å. Atoms tagged 0 stayed where the potentials put them, and those tagged 2 moved as one body. The undoped stacks' and crystalline oxides' values were calculated beforehand in the DFT code, with the same PAW files. A threshold shift is the vacuum step of a blank, which is the same stack with a layer of HfO₂, less this stack's.", "check_against_measurements": "This method missed its check: for six elements, differences between mean shifts were 0.32 V off, where 0.25 was allowed and predicting no change gives 0.44. That supports a large change's direction, and not its size. The other quantities are unchecked. Measured with Al alone, in other stacks: +40 mV for each 10¹⁴/cm² (Suarez-Segovia et al., IEEE Electron Device Letters), and +0.12 V for 0.56 nm of its oxide (Zheng et al., IEEE Transactions on Electron Devices, 2022). No measured shift was compared for Zr.", "limits": "There is no silicon channel, gate metal or fixed charge, and the layer was put at the interface by hand. The potentials have no explicit long-range electrostatics. PET-MAD's energies favour large dipoles more than r²SCAN's do, so it probably exaggerates differences between layers. The slab's free faces can set its gap. The melt's height is fixed by an assumed volume for each oxide, which the added thickness mostly repeats.", "note": "This is one small glass. Its step scatters from glass to glass by 0.6 to 1.2 V, depending on the layer, so only the mean of many is a prediction. A state's shares are as the DFT code divides it among the atoms, and another division would give other shares.", "zero_of_the_shifts": "The blank only adds HfO₂ to HfO₂, which should shift nothing, yet its vacuum step lies 0.26 ± 0.05 V from that of the stack with no layer, for an unknown cause. So the zero of these shifts is unsure by about that much, and those from the blank were mostly more negative than the measured ones.", "threshold_shift_of_all_cells_V": {"mean": 0.092, "standard_error": 0.076, "cells": 128, "mean_from_the_stack_with_no_layer": 0.357}, "r2SCAN": {"vacuum_step_hafnia_less_silica_eV": -2.382, "slab_gap_eV": 3.826, "highest_filled_state_shares": {"O": 0.96, "Si": 0.03, "Hf": 0.0, "Zr": 0.0, "Al": 0.01}, "lowest_empty_state_shares": {"O": 0.42, "Si": 0.0, "Hf": 0.56, "Zr": 0.01, "Al": 0.0}, "threshold_shift_V": 1.092, "largest_force_left_eV_per_angstrom": 0.073, "dopants": {"Al": {"effective_coordination_number": 4.11, "oxygen_bond_angstrom": 1.793, "share_of_its_oxygens_on_Si": 0.47, "share_of_its_oxygens_on_Hf": 0.53}, "Zr": {"effective_coordination_number": 4.8, "oxygen_bond_angstrom": 2.075, "share_of_its_oxygens_on_Si": 0.15, "share_of_its_oxygens_on_Hf": 0.75}}, "Si_O_Si_bridges": 43, "oxygens_on_one_Si": 10, "O_O_bonds": 0}, "structure_from_the_learned_potentials": {"cell_angstrom": [10.5, 10.5, 29.0], "elements": "O Si O Si O O O Si Si Si Si O O O O O O O Si O O O O O O O O Si Si O O O Si Si Si Si O O O O O Si O Si Si O O Si O O O Si Si Si O O Si O O O O O O O O O O Si Si O O Si O O O Hf Hf O O O O Hf Hf O O Hf O O O Hf Hf O Hf O O O O O O Hf Hf Hf O Hf Hf O O O O O O O O O Hf Hf Hf O O O O Hf Hf O O O Hf O O Hf O Hf Hf O Hf O O O O Hf O O O O O O O O O O O Zr Al Zr Zr O O O Al O Zr O Al O Al O", "tags": "0001110010001000011100110010001011000011000011100001111111001111101111101221112211222212211111211122221112111111111222212222221111212121221222221111111111111111111111", "positions_angstrom": [[5.39, 8.342, 5.873], [2.246, 3.444, 5.956], [2.34, 6.485, 7.941], [2.12, 0.168, 12.716], [9.343, 5.214, 10.769], [3.652, 0.306, 19.565], [1.194, 2.421, 5.239], [0.856, 8.887, 6.455], [7.949, 4.672, 10.153], [4.861, 2.137, 6.571], [2.404, 6.354, 6.312], [0.125, 1.775, 7.564], [8.63, 9.905, 13.063], [1.341, 10.381, 6.018], [5.27, 7.155, 8.188], [6.27, 3.005, 6.583], [5.158, 4.375, 8.431], [3.368, 3.485, 10.269], [2.097, 2.791, 11.025], [3.504, 7.412, 12.445], [3.773, 2.955, 5.664], [7.704, 4.504, 8.467], [7.34, 0.543, 10.196], [6.974, 7.608, 13.011], [3.962, 6.274, 5.943], [1.108, 8.76, 8.053], [2.544, 8.165, 10.035], [6.443, 4.4, 7.436], [5.823, 9.786, 6.486], [7.312, 9.922, 5.897], [9.601, 9.853, 10.489], [1.628, 7.661, 5.717], [8.067, 6.688, 12.233], [6.952, 1.901, 10.964], [0.986, 2.712, 8.544], [5.941, 8.342, 9.044], [6.418, 5.698, 6.444], [5.719, 9.681, 8.115], [2.16, 1.759, 12.252], [9.82, 7.26, 15.204], [4.353, 1.982, 8.122], [0.433, 1.247, 6.061], [5.031, 0.62, 6.013], [8.786, 10.09, 6.45], [9.718, 9.308, 12.028], [5.074, 8.469, 10.437], [3.281, 9.923, 11.859], [1.553, 7.498, 8.954], [9.752, 8.802, 6.187], [9.444, 0.815, 5.598], [1.853, 4.984, 5.621], [10.238, 5.992, 14.128], [0.352, 4.992, 10.352], [3.62, 8.445, 11.215], [0.712, 9.821, 12.511], [2.437, 2.968, 15.762], [6.487, 1.495, 14.09], [5.561, 2.407, 10.366], [0.121, 3.906, 9.191], [8.699, 10.322, 8.066], [7.512, 8.454, 9.457], [7.154, 5.824, 11.075], [7.785, 1.325, 15.094], [0.683, 6.473, 9.817], [1.492, 1.873, 9.813], [2.088, 3.343, 7.555], [0.946, 6.424, 13.179], [8.294, 9.911, 9.556], [4.587, 3.087, 9.292], [7.937, 3.144, 10.691], [6.894, 1.62, 12.537], [5.295, 6.881, 6.586], [1.415, 8.356, 17.62], [7.777, 0.524, 23.757], [7.449, 9.274, 21.944], [1.873, 5.75, 19.292], [5.428, 1.442, 18.556], [1.929, 7.905, 15.197], [10.218, 0.529, 23.706], [4.92, 9.28, 21.747], [6.218, 0.167, 20.074], [3.192, 7.264, 16.7], [1.087, 4.024, 22.232], [2.526, 4.023, 23.759], [4.968, 7.529, 23.706], [8.923, 5.774, 23.332], [4.694, 5.776, 17.102], [7.777, 4.024, 23.761], [2.2, 2.274, 21.945], [10.016, 1.761, 19.297], [5.445, 9.524, 16.21], [0.016, 6.42, 19.062], [5.61, 6.324, 18.768], [0.996, 0.624, 20.204], [2.527, 0.523, 23.758], [6.824, 4.961, 19.584], [1.704, 7.845, 20.144], [6.052, 3.288, 16.997], [7.449, 2.275, 21.945], [3.672, 5.773, 23.333], [3.672, 9.272, 23.332], [6.337, 4.026, 22.234], [9.098, 2.009, 17.418], [8.816, 5.68, 19.857], [8.022, 7.023, 16.283], [2.199, 9.274, 21.944], [1.254, 4.148, 11.421], [5.853, 7.886, 20.101], [3.174, 5.584, 14.917], [8.627, 7.763, 19.893], [8.373, 5.614, 17.741], [1.584, 3.937, 20.116], [6.826, 10.489, 17.547], [7.447, 8.937, 15.476], [2.55, 2.061, 19.692], [1.086, 0.524, 22.233], [8.923, 2.275, 23.334], [10.218, 4.029, 23.703], [10.172, 2.281, 21.748], [5.865, 10.426, 14.221], [7.778, 7.524, 23.758], [1.087, 7.524, 22.23], [8.922, 9.274, 23.333], [2.527, 7.523, 23.757], [10.171, 9.283, 21.747], [10.171, 5.783, 21.747], [3.762, 8.811, 19.92], [4.23, 8.68, 17.942], [0.243, 4.817, 15.124], [10.463, 8.551, 19.115], [2.199, 5.773, 21.944], [7.797, 3.562, 17.905], [6.337, 7.524, 22.233], [1.266, 1.886, 18.127], [6.336, 0.524, 22.232], [9.332, 3.74, 19.478], [7.45, 5.773, 21.946], [10.218, 7.529, 23.703], [3.685, 6.621, 19.374], [3.672, 2.273, 23.334], [4.922, 2.28, 21.75], [4.967, 4.028, 23.705], [4.968, 0.526, 23.705], [4.921, 5.783, 21.749], [4.217, 0.645, 16.727], [8.827, 5.71, 13.352], [4.544, 8.025, 15.438], [9.194, 10.367, 19.114], [9.302, 7.73, 11.841], [0.244, 10.363, 16.002], [6.853, 5.619, 15.428], [8.75, 0.222, 16.433], [7.186, 9.177, 13.704], [2.266, 1.102, 16.11], [7.325, 9.247, 19.22], [9.351, 8.565, 17.296], [7.072, 2.323, 19.19], [2.015, 5.5, 17.328], [0.44, 8.51, 16.077], [5.563, 2.773, 14.438], [5.297, 4.476, 15.543], [2.425, 0.314, 14.316], [2.513, 6.903, 13.765], [6.686, 7.779, 17.696], [1.852, 4.611, 15.745], [4.104, 2.872, 18.888]]}, "structure_after_r2SCAN": {"cell_angstrom": [10.5, 10.5, 29.0], "elements": "O Si O Si O O O Si Si Si Si O O O O O O O Si O O O O O O O O Si Si O O O Si Si Si Si O O O O O Si O Si Si O O Si O O O Si Si Si O O Si O O O O O O O O O O Si Si O O Si O O O Hf Hf O O O O Hf Hf O O Hf O O O Hf Hf O Hf O O O O O O Hf Hf Hf O Hf Hf O O O O O O O O O Hf Hf Hf O O O O Hf Hf O O O Hf O O Hf O Hf Hf O Hf O O O O Hf O O O O O O O O O O O Zr Al Zr Zr O O O Al O Zr O Al O Al O", "tags": "0001110010001000011100110010001011000011000011100001111111001111101111101221112211222212211111211122221112111111111222212222221111212121221222221111111111111111111111", "positions_angstrom": [[5.39, 8.342, 5.873], [2.246, 3.444, 5.956], [2.34, 6.485, 7.941], [2.109, 0.086, 12.636], [9.345, 5.21, 10.76], [3.476, 0.079, 19.339], [1.194, 2.421, 5.239], [0.856, 8.887, 6.455], [7.986, 4.596, 10.108], [4.861, 2.137, 6.571], [2.404, 6.354, 6.312], [0.125, 1.775, 7.564], [8.655, 9.814, 13.029], [1.341, 10.381, 6.018], [5.27, 7.155, 8.188], [6.27, 3.005, 6.583], [5.158, 4.375, 8.431], [3.404, 3.424, 10.306], [2.105, 2.744, 11.017], [3.481, 7.336, 12.34], [3.773, 2.955, 5.664], [7.704, 4.504, 8.467], [7.311, 0.474, 10.161], [6.935, 7.548, 12.802], [3.962, 6.274, 5.943], [1.108, 8.76, 8.053], [2.571, 8.184, 9.984], [6.443, 4.4, 7.436], [5.823, 9.786, 6.486], [7.312, 9.922, 5.897], [9.598, 9.807, 10.454], [1.628, 7.661, 5.717], [8.045, 6.603, 12.085], [7.02, 1.872, 10.884], [0.986, 2.712, 8.544], [5.941, 8.342, 9.044], [6.418, 5.698, 6.444], [5.719, 9.681, 8.115], [2.124, 1.69, 12.233], [9.763, 7.09, 15.032], [4.353, 1.982, 8.122], [0.433, 1.247, 6.061], [5.031, 0.62, 6.013], [8.786, 10.09, 6.45], [9.726, 9.224, 11.966], [5.106, 8.465, 10.442], [3.311, 9.892, 11.811], [1.553, 7.498, 8.954], [9.752, 8.802, 6.187], [9.444, 0.815, 5.598], [1.853, 4.984, 5.621], [10.18, 5.851, 13.942], [0.37, 4.983, 10.363], [3.638, 8.418, 11.164], [0.732, 9.703, 12.419], [2.429, 2.835, 15.584], [6.396, 1.378, 13.927], [5.65, 2.461, 10.326], [0.121, 3.906, 9.191], [8.699, 10.322, 8.066], [7.52, 8.407, 9.431], [7.12, 5.711, 10.976], [7.609, 1.213, 15.014], [0.712, 6.466, 9.843], [1.5, 1.855, 9.795], [2.088, 3.343, 7.555], [0.869, 6.295, 12.973], [8.29, 9.865, 9.527], [4.608, 3.082, 9.287], [8.076, 3.054, 10.603], [6.988, 1.587, 12.455], [5.295, 6.881, 6.586], [1.316, 8.193, 17.427], [7.599, 0.271, 23.485], [7.271, 9.021, 21.672], [1.718, 5.537, 19.031], [5.297, 1.231, 18.316], [1.828, 7.72, 15.009], [10.04, 0.276, 23.434], [4.742, 9.027, 21.476], [6.052, -0.066, 19.824], [3.092, 7.11, 16.508], [0.908, 3.771, 21.961], [2.348, 3.77, 23.487], [4.789, 7.275, 23.434], [8.745, 5.521, 23.061], [4.538, 5.582, 16.849], [7.599, 3.771, 23.489], [2.022, 2.021, 21.673], [9.847, 1.557, 19.048], [5.323, 9.38, 15.93], [-0.124, 6.208, 18.768], [5.478, 6.104, 18.489], [0.824, 0.381, 19.932], [2.349, 0.27, 23.487], [6.701, 4.744, 19.26], [1.527, 7.585, 19.909], [5.888, 3.12, 16.746], [7.271, 2.022, 21.674], [3.493, 5.52, 23.062], [3.494, 9.019, 23.061], [6.158, 3.772, 21.962], [9.007, 1.8, 17.179], [8.686, 5.458, 19.549], [7.89, 6.799, 15.99], [2.021, 9.021, 21.672], [1.264, 4.101, 11.411], [5.705, 7.642, 19.844], [3.081, 5.391, 14.659], [8.483, 7.538, 19.64], [8.285, 5.376, 17.421], [1.422, 3.709, 19.85], [6.681, 10.249, 17.325], [7.336, 8.769, 15.27], [2.404, 1.838, 19.456], [0.908, 0.271, 21.961], [8.745, 2.021, 23.062], [10.04, 3.776, 23.431], [9.994, 2.028, 21.477], [5.795, 10.296, 13.97], [7.6, 7.271, 23.486], [0.909, 7.271, 21.959], [8.744, 9.021, 23.061], [2.349, 7.269, 23.485], [9.993, 9.03, 21.475], [9.992, 5.53, 21.476], [3.617, 8.596, 19.651], [4.155, 8.52, 17.702], [0.168, 4.623, 14.873], [10.313, 8.35, 18.882], [2.021, 5.52, 21.672], [7.65, 3.346, 17.589], [6.158, 7.271, 21.961], [1.15, 1.67, 17.874], [6.158, 0.27, 21.96], [9.183, 3.526, 19.217], [7.272, 5.52, 21.675], [10.04, 7.276, 23.432], [3.522, 6.447, 19.058], [3.494, 2.02, 23.063], [4.744, 2.027, 21.478], [4.789, 3.775, 23.434], [4.79, 0.272, 23.433], [4.742, 5.53, 21.477], [4.132, 0.491, 16.54], [8.725, 5.618, 13.248], [4.425, 7.862, 15.216], [9.007, 10.167, 18.866], [9.295, 7.656, 11.763], [0.133, 10.18, 15.811], [6.666, 5.44, 15.165], [8.646, 0.004, 16.228], [7.149, 9.092, 13.509], [2.17, 0.981, 15.991], [7.172, 9.005, 18.967], [9.234, 8.381, 17.074], [6.961, 2.101, 18.898], [1.894, 5.329, 17.074], [0.35, 8.343, 15.884], [5.377, 2.593, 14.204], [5.098, 4.298, 15.272], [2.389, 0.154, 14.234], [2.438, 6.761, 13.576], [6.594, 7.512, 17.45], [1.768, 4.44, 15.507], [3.961, 2.648, 18.672]]}, "run_times": ["melt and quench of 2 cells with the learned potential PET-MAD, 64 runs (166 atoms): 2,160 to 4,729 s each on 4 vCPUs (Intel Xeon).", "r²SCAN relaxation, 128 runs (166 atoms): 83 to 837 s each on 16 vCPUs (AMD EPYC, Intel Xeon).", "HSE06 single point, 4 runs (166 atoms): 379 to 714 s each on 16 vCPUs (AMD EPYC, Intel Xeon)."]}